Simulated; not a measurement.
{"formula": "C10H8CdCl2N2", "space_group": "Pban", "property": "relaxed structure and formation energy", "method": {"name": "r²SCAN+rVV10", "program": "dft", "known_error": "On molecular and organic crystals with hydrogen in our tests, none with a Hubbard U, it put 14 formation energies 0.1 eV per atom below their measured enthalpies, and made volumes 5% too small, on average. Its competing phases and elements may have used any of our builds. Put on one zero, their energies agreed within 0.13 meV per atom in nine of ten, but about one magnetic run in fifty ended in another state."}, "notes": ["A learned potential took the relaxation's first steps, and DFT finished it. No distortion of lower symmetry was looked for, except any that an order of spins or orbitals brings, so the crystal may be unstable against one.", "The hull is built from a list of measured and predicted phases of these elements, in the same method. Most of those were relaxed by a learned potential and then loosely by DFT, which in a few left the potential's cell as it was.", "The formation energy leaves out zero-point energy, which matters with so much hydrogen.", "An organic compound can lie far above the hull and still keep, since its bonds change only over high barriers.", "The groups are judged by their atoms' distances, and leave out bonds to metals.", "A label such as H1 counts that element's sites, in the structure's order.", "The formation energy is relative to N₂ molecules, H₂ molecules, hcp Cd, graphite and Cl₂ molecules.", "Our list of phases has no other structure of this formula, so none was compared.", "The gap in r²SCAN+rVV10 is typically 20 to 30% too narrow, by our tests."], "structure": {"origin_choice": 2, "cell": {"a": 11.729, "b": 12.008, "c": 3.721}, "sites": [["N", "4g", 0.0506, 0.25, 0], ["H", "8m", 0.0429, 0.0869, 0.1677], ["H", "8m", 0.1686, 0.5783, 0.1708], ["Cd", "2a", 0.25, 0.25, 0], ["C", "4g", 0.6872, 0.25, 0], ["C", "8m", 0.0079, 0.6585, 0.0904], ["C", "8m", 0.1258, 0.6545, 0.0914], ["Cl", "4j", 0.25, 0.094, 0.5]], "relaxed_in": "r²SCAN+rVV10", "before_relaxation": {"source": "a measured one from the Crystallography Open Database", "space_group": "Pban", "origin_choice": 2, "cell": {"a": 11.796, "b": 12.084, "c": 3.772}, "sites": [["N", "4g", 0.0513, 0.25, 0], ["H", "8m", 0.0347, 0.0929, 0.163], ["H", "8m", 0.1659, 0.5875, 0.1628], ["Cd", "2a", 0.25, 0.25, 0], ["C", "4g", 0.687, 0.25, 0], ["C", "8m", 0.0074, 0.6594, 0.0933], ["C", "8m", 0.1261, 0.6556, 0.0953], ["Cl", "4j", 0.25, 0.0965, 0.5]]}}, "values": {"formation_energy_eV_per_atom": -0.193, "energy_above_hull_meV_per_atom": 189, "cohesive_energy_eV_per_atom": 4.95, "band_gap_eV": 3.03, "gap_is_direct": false, "least_direct_gap_eV": 3.24, "density_g_per_cm3": 2.15, "volume_Å3_per_atom": 11.39, "magnetic_order": "none", "covalent_groups_of_non_metals_per_formula_unit": {"C10H8N2": 1}, "dimensions_of_bonding": 2, "is_polar": false, "nearest_neighbours_Å": {"H–C": 1.08, "N–C": 1.34, "C–C": 1.38, "N–Cd": 2.34, "H–Cl": 2.59}, "neighbours": {"N": "2 C at 1.34 Å (118° apart) and 1 Cd at 2.34 Å", "H1 and H2": "1 C at 1.08 to 1.09 Å", "Cd": "2 N at 2.34 Å (180° apart) and 4 Cl at 2.64 Å [CdN₂Cl₄ octahedron]", "C1": "3 C (2 at 1.40 and 1 at 1.47 Å)", "C2": "1 H at 1.09 Å, 1 N at 1.34 Å and 1 C at 1.38 Å (N–C–C 123°)", "C3": "1 H at 1.08 Å and 2 C at 1.38 and 1.40 Å (C–C–C 119°)", "Cl": "2 H at 2.59 Å (bonded to other atoms) and 2 Cd at 2.64 Å (Cd–Cl–Cd 90°)"}, "shortest_distances_of_other_pairs_Å": {"Cd–Cd": 3.72}, "lowest_mixture_of_other_formulas": [{"formula": "Cd(NH3)2Cl2", "space_group": "C2/m", "share_of_atoms": 0.478, "formation_energy_eV_per_atom": -0.738, "structure_is_from": "the Materials Project"}, {"formula": "C", "share_of_atoms": 0.413}, {"formula": "CH4", "space_group": "I-43m", "share_of_atoms": 0.109, "formation_energy_eV_per_atom": -0.258, "structure_is_from": "the Materials Project"}], "energy_above_that_mixture_meV_per_atom": 189}, "measured": ["Measured at 120 K: a = 11.796 Å, b = 12.084 Å and c = 3.772 Å (Hu et al., CrystEngComm, 2003; COD 7216329). The relaxed volume is 2.5% smaller. In the measured cell, the relaxed fractional coordinates put every atom but H within 0.03 Å of its measured place, and every H within 0.13 Å. A measured place of H is often rough, above all where it was found with X-rays, which hardly see H and put it too near the atom that it is bonded to.", "Measured: volume 11.63 Å³/atom (293 K, diffraction).", "Measured: volume 11.69 Å³/atom (120 K, diffraction)."], "notes_on_the_results": {"notes": ["Through its 2 N and 4 Cl, Cd shares edges with 2 Cd. That count leaves out C.", "The strongest bonds, judged by their lengths, form layers, and the shortest contact between those is H–Cl at 2.59 Å. Between atoms other than H it is C–Cl at 3.65 Å.", "No moments survive from a start with parallel spins.", "The band gap is indirect, from Γ to the zone-boundary point k = (0, 0, 0.5). The least direct gap lies at the zone-boundary point k = (0, 0, 0.5). Here k is in the reciprocal axes of the conventional cell."]}, "run_times": {"relaxation_and_ground_state": ["The learned potential PET-MAD, first guess at the structure, which DFT may not use (46 atoms): 12 s on 4 vCPUs (Intel Xeon).", "r²SCAN+rVV10 single point (46 atoms, 20 k-points, spin-polarised): 13 s on 16 vCPUs (AMD EPYC).", "r²SCAN+rVV10 relaxation, 2 runs (46 atoms): 18 s (90 k-points, 2 steps) and 23 s (20 k-points, 10 steps) on 16 vCPUs (AMD EPYC).", "r²SCAN+rVV10 single point with band energies, 2 runs (46 atoms, 20 k-points): 14 s (bands at 59 k-points) and 18 s (bands at 8 k-points) on 16 vCPUs.", "Together these used 24 vCPU-minutes."]}}